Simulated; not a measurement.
{"formula": "La2RhGa", "space_group": "P2_1/m", "property": "Bader charges", "method": {"name": "r²SCAN, with Bader's analysis of the density", "program": "our DFT code", "known_error": "In our tests on over 100 crystals, our DFT code's and VASP's mean charges of an element differed by 0.01 e in the median, and by about 0.3 e at most, in perchlorates, where our DFT code's match a calculation with all the electrons."}, "notes": ["A Bader charge is not an oxidation state: in a salt it's usually smaller, and in an alloy it also counts how the atoms share the space.", "Our own script averages the atoms' charges, and gives any maximum of the density on a bond between two like atoms of a non-metal or metalloid to those atoms.", "Electrons between the atoms, as in an electride, count as an atom's unless the density has a maximum there."], "values": {"mean_charges_e": {"La": 1.22, "Rh": -1.52, "Ga": -0.92}, "mean_basin_volumes_Å3": {"La": 25.2, "Rh": 27.3, "Ga": 27.2}}, "structure": {"cell": {"a": 6.331, "b": 3.978, "c": 8.92, "beta": 110.98}, "sites": [["La", "2e", 0.1878, 0.25, 0.4075], ["La", "2e", 0.7228, 0.25, 0.9522], ["Rh", "2e", 0.1125, 0.25, 0.7922], ["Ga", "2e", 0.6529, 0.25, 0.2871]], "relaxed_in": "r²SCAN", "starting_structure": "a calculated one from the Alexandria database"}, "ground_state": {"method": "r²SCAN", "program": "our DFT code", "energy_above_hull_meV_per_atom": 39, "magnetic_order": "none"}, "run_times": {"this_property": ["Our DFT code, r²SCAN single point with Bader charges (8 atoms, 432 k-points): 14 s on 16 vCPUs (AMD EPYC)."]}}